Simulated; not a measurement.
{"formula": "CaSO4·2H2O", "space_group": "C2/c", "property": "phonon spectrum", "method": {"name": "harmonic phonons by finite displacements in r²SCAN+rVV10", "program": "Our DFT code for the forces and phonopy 4.13 for the interpolation, with our own scripts for the force constants and sums", "known_error": "In our tests of r²SCAN, 11 of 136 crystals with a measured structure had an imaginary mode, and in 7 crystals whose lowest mode was at 20i to 73i cm⁻¹, VASP's lay within 9 cm⁻¹ of it."}, "notes": ["The force constants are from frozen waves at 6 distinct wavevectors, on a superlattice that is at least 11 Å across.", "The LO–TO splitting is from Born charges and ε∞ found by perturbation theory in our DFT code with r²SCAN.", "The optical frequencies at Γ are without the shift of the longitudinal modes.", "The zone's boundary is listed only where a wave doubles the cell.", "The dispersion's lines are in the reciprocal axes of the conventional cell, and run from Γ up to the wave that doubles the primitive cell. A point with * is interpolated, which is least sure for the lowest branches, and can make a real mode imaginary. At ζ = 0 the longitudinal modes have their shift for that direction.", "A negative frequency is an imaginary one.", "Wavevectors q are in the reciprocal axes of the conventional cell. After ≡ comes the shortest equivalent one.", "The remaining notes are on the crystal's structure and ground state.", "The gap in r²SCAN+rVV10 is typically 20 to 30% too narrow, by our tests."], "caution": "Some of these results are doubtful; see the notes after them.", "values": {"has_imaginary_modes": true, "most_imaginary_frequency_cm-1": -103, "most_imaginary_at": "q = (1, 0, 0) ≡ (0, 1, 0)", "highest_frequency_cm-1": 3716, "optical_frequencies_at_gamma_cm-1": [-94, -73, 85, 105, 107, 118, 123, 132, 139, 149, 151, 156, 158, 169, 173, 183, 188, 195, 205, 214, 222, 233, 259, 263, 285, 335, 357, 364, 390, 409, 430, 460, 487, 500, 501, 574, 581, 588, 590, 593, 607, 616, 628, 648, 651, 662, 677, 728, 762, 992, 996, 1090, 1100, 1111, 1117, 1134, 1136, 1548, 1569, 1676, 1703, 3527, 3544, 3549, 3555, 3636, 3636, 3669, 3680], "highest_longitudinal_frequency_at_gamma_cm-1": 3716, "frequencies_at_zone_boundary_cm-1": {"q = (1, 0, 0) ≡ (0, 1, 0)": [-103, -102, -27, 52, 85, 96, 102, 112, 118, 120, 130, 136, 145, 148, 149, 159, 175, 179, 184, 196, 198, 216, 224, 229, 245, 262, 264, 274, 351, 357, 363, 385, 414, 421, 466, 482, 500, 503, 573, 585, 591, 601, 604, 609, 616, 626, 655, 655, 660, 677, 727, 767, 991, 997, 1090, 1102, 1123, 1127, 1142, 1178, 1548, 1576, 1677, 1703, 3526, 3549, 3556, 3563, 3636, 3636, 3669, 3715], "q = (1/2, 1/2, 0)": [-77, -62, 74, 77, 87, 94, 110, 111, 126, 127, 135, 142, 147, 151, 160, 160, 162, 169, 181, 183, 202, 205, 214, 223, 233, 248, 259, 290, 344, 357, 363, 391, 418, 426, 444, 492, 494, 531, 537, 540, 561, 581, 587, 602, 614, 624, 634, 664, 666, 698, 766, 795, 994, 994, 1093, 1093, 1130, 1133, 1136, 1156, 1572, 1576, 1673, 1695, 3528, 3530, 3554, 3574, 3634, 3643, 3666, 3698], "q = (0, 0, 1/2)": [-62, -62, 69, 69, 87, 87, 108, 108, 125, 125, 138, 138, 146, 146, 162, 162, 189, 189, 190, 190, 200, 200, 233, 233, 248, 248, 308, 308, 366, 366, 379, 379, 421, 421, 478, 478, 537, 537, 558, 558, 588, 588, 592, 592, 612, 612, 658, 658, 671, 671, 747, 747, 994, 994, 1093, 1093, 1114, 1114, 1171, 1171, 1560, 1560, 1690, 1690, 3533, 3533, 3553, 3553, 3636, 3636, 3675, 3675], "q = (1/2, 1/2, 1/2)": [-61, -37, 85, 96, 108, 110, 114, 116, 116, 128, 136, 146, 152, 152, 153, 162, 164, 183, 189, 196, 196, 218, 238, 241, 244, 254, 310, 330, 357, 358, 383, 384, 414, 426, 476, 488, 516, 519, 537, 540, 556, 564, 593, 593, 608, 621, 651, 657, 675, 680, 778, 780, 994, 995, 1084, 1097, 1112, 1123, 1127, 1194, 1572, 1572, 1683, 1684, 3528, 3529, 3563, 3563, 3636, 3637, 3677, 3681], "q = (1, 0, 1/2) ≡ (0, 1, 1/2)": [-61, -61, 83, 83, 103, 103, 109, 109, 115, 115, 132, 132, 144, 144, 159, 159, 167, 167, 194, 194, 213, 213, 234, 234, 261, 261, 308, 308, 354, 354, 377, 377, 418, 418, 479, 479, 538, 538, 558, 558, 586, 586, 594, 594, 614, 614, 659, 659, 669, 669, 749, 749, 994, 994, 1093, 1093, 1106, 1106, 1175, 1175, 1561, 1561, 1690, 1690, 3536, 3536, 3554, 3554, 3636, 3636, 3677, 3677]}, "dispersion_cm-1": {"(ζ, 0, 0)": {"ζ = 0": [-91, -73, 0, 0, 0, 85, 105, 107, 120, 123, 132, 139, 149, 151, 156, 158, 169, 173, 184, 188, 195, 206, 222, 233, 249, 261, 263, 285, 335, 357, 379, 390, 409, 430, 460, 487, 501, 509, 574, 581, 590, 593, 600, 607, 616, 628, 648, 651, 662, 677, 739, 762, 991, 996, 1100, 1111, 1112, 1134, 1136, 1167, 1555, 1569, 1676, 1703, 3527, 3544, 3549, 3555, 3636, 3636, 3680, 3707], "ζ = 1/2*": [-78, -61, 74, 77, 89, 93, 112, 114, 118, 130, 138, 138, 146, 156, 158, 159, 163, 165, 184, 185, 194, 206, 213, 228, 234, 251, 257, 289, 343, 358, 363, 391, 418, 426, 444, 492, 494, 533, 535, 540, 561, 579, 594, 597, 615, 624, 633, 664, 665, 698, 766, 795, 994, 994, 1090, 1096, 1130, 1132, 1137, 1155, 1572, 1576, 1673, 1695, 3528, 3530, 3554, 3574, 3634, 3643, 3666, 3698], "ζ = 1": [-103, -102, -27, 52, 85, 96, 102, 112, 118, 120, 130, 136, 145, 148, 149, 159, 175, 179, 184, 196, 198, 216, 224, 229, 245, 262, 264, 274, 351, 357, 363, 385, 414, 421, 466, 482, 500, 503, 573, 585, 591, 601, 604, 609, 616, 626, 655, 655, 660, 677, 727, 767, 991, 997, 1090, 1102, 1123, 1127, 1142, 1178, 1548, 1576, 1677, 1703, 3526, 3549, 3556, 3563, 3636, 3636, 3669, 3715]}, "(0, ζ, 0)": {"ζ = 0": [-94, -73, 0, 0, 0, 85, 105, 107, 118, 126, 132, 139, 149, 151, 156, 158, 173, 173, 183, 188, 199, 205, 214, 222, 259, 263, 274, 285, 335, 364, 366, 390, 409, 430, 460, 487, 500, 502, 581, 586, 588, 593, 602, 607, 616, 628, 651, 655, 662, 677, 728, 768, 992, 996, 1090, 1100, 1117, 1134, 1136, 1182, 1548, 1576, 1676, 1703, 3527, 3549, 3555, 3563, 3636, 3636, 3669, 3716], "ζ = 1/2*": [-98, -91, -20, 41, 62, 87, 98, 111, 117, 123, 136, 139, 145, 149, 153, 156, 173, 182, 183, 194, 202, 210, 216, 217, 260, 264, 264, 280, 341, 363, 363, 388, 411, 426, 462, 485, 500, 502, 576, 586, 591, 595, 606, 607, 616, 627, 653, 655, 661, 677, 727, 768, 991, 997, 1090, 1101, 1119, 1132, 1139, 1180, 1548, 1576, 1677, 1703, 3527, 3549, 3555, 3563, 3636, 3636, 3669, 3715], "ζ = 1": [-103, -102, -27, 52, 85, 96, 102, 112, 118, 120, 130, 136, 145, 148, 149, 159, 175, 179, 184, 196, 198, 216, 224, 229, 245, 262, 264, 274, 351, 357, 363, 385, 414, 421, 466, 482, 500, 503, 573, 585, 591, 601, 604, 609, 616, 626, 655, 655, 660, 677, 727, 767, 991, 997, 1090, 1102, 1123, 1127, 1142, 1178, 1548, 1576, 1677, 1703, 3526, 3549, 3556, 3563, 3636, 3636, 3669, 3715]}, "(0, 0, ζ)": {"ζ = 0": [-73, 0, 0, 0, 37, 85, 105, 107, 123, 132, 133, 139, 149, 152, 156, 158, 169, 173, 184, 188, 195, 212, 219, 222, 233, 263, 285, 335, 355, 357, 390, 403, 409, 430, 460, 487, 501, 519, 574, 581, 590, 592, 593, 607, 616, 628, 648, 662, 668, 677, 729, 762, 991, 996, 1090, 1100, 1111, 1134, 1136, 1188, 1550, 1569, 1676, 1703, 3527, 3544, 3549, 3555, 3636, 3636, 3674, 3680], "ζ = 1/4*": [-61, -49, 32, 39, 75, 91, 105, 110, 123, 124, 127, 133, 153, 154, 155, 168, 176, 178, 189, 193, 202, 206, 213, 235, 237, 259, 291, 325, 358, 363, 387, 389, 413, 428, 471, 493, 503, 531, 562, 575, 587, 588, 594, 604, 613, 622, 650, 666, 666, 675, 735, 758, 992, 996, 1092, 1098, 1108, 1128, 1150, 1184, 1553, 1567, 1680, 1699, 3528, 3540, 3551, 3555, 3636, 3636, 3674, 3678], "ζ = 1/2": [-62, -62, 69, 69, 87, 87, 108, 108, 125, 125, 138, 138, 146, 146, 162, 162, 189, 189, 190, 190, 200, 200, 233, 233, 248, 248, 308, 308, 366, 366, 379, 379, 421, 421, 478, 478, 537, 537, 558, 558, 588, 588, 592, 592, 612, 612, 658, 658, 671, 671, 747, 747, 994, 994, 1093, 1093, 1114, 1114, 1171, 1171, 1560, 1560, 1690, 1690, 3533, 3533, 3553, 3553, 3636, 3636, 3675, 3675]}}, "density_of_states": {"bin_width_cm-1": 200, "percent_of_modes": [26, 16, 16, 12, 3, 8, 0, 3, 3, 0, 0, 0, 0, 0, 0, 0, 0, 6, 6], "percent_imaginary": 2.6}, "mean_frequency_cm-1": null, "zero_point_energy_meV_per_atom": null, "vibrational_entropy_J_per_K_mol_atoms": null, "isochoric_heat_capacity_J_per_K_mol_atoms": null}, "structure": {"cell": {"a": 5.602, "b": 15.268, "c": 6.236, "beta": 116.23}, "sites": [["Ca", "4e", 0, 0.174, 0.25], ["H", "8f", -0.0216, 0.4248, 0.0391], ["H", "8f", 0.2455, 0.4975, 0.5171], ["S", "4e", 0, 0.8303, 0.25], ["O", "8f", 0.1502, 0.2259, 0.6576], ["O", "8f", 0.1842, 0.1157, 0.9531], ["O", "8f", 0.2112, 0.4352, 0.521]], "relaxed_in": "r²SCAN+rVV10", "starting_structure": "a calculated one from the Materials Project"}, "ground_state": {"method": "r²SCAN+rVV10", "program": "our DFT code", "energy_above_hull_meV_per_atom": 19, "magnetic_order": "none"}, "notes_on_the_results": {"notes": ["There are imaginary modes at 6 of the 6 wavevectors that were calculated. The lowest calculated mode is 103i cm⁻¹ at the zone-boundary point q = (1, 0, 0) ≡ (0, 1, 0). It has 52% of its kinetic energy on O, 23% on H and 18% on Ca. H moves furthest. So the crystal would distort at 0 K, unless zero-point motion prevents it. Heat can make such a structure stable, which harmonic phonons can't show.", "The sums over the modes don't count as values, since they need every mode to be real. With every imaginary mode, which is 2.6% of all, taken as a real one of the same size, the sums over the zone give a mean frequency of 857 cm⁻¹, a zero-point energy of 159.4 meV per atom, and at 298 K an entropy of 16.1 and a heat capacity of 14.4 J/(K·mol of atoms). The lowest gap in the spectrum runs from 430 to 444 cm⁻¹.", "The remaining notes are on the crystal's structure and ground state.", "Another structure of this formula, a measured one (COD 2300258) in space group C2/c too but with its atoms arranged differently, lies 17 meV per atom below the crystal."]}, "run_times": {"this_property": ["Our DFT code, r²SCAN+rVV10 single point (24 atoms, 48 k-points): 11 s on 4 vCPUs (AMD EPYC).", "Our DFT code, r²SCAN+rVV10 single point, 167 runs: from 4 s (24 atoms, 48 k-points) to 19 s (48 atoms, 24 k-points) on 16 vCPUs (AMD EPYC), summing to 32 min.", "Our DFT code, r²SCAN DFPT permittivity and Born charges with their ground state (24 atoms, 40 k-points, further k-points of its own for the field's response): 15 s on 16 vCPUs (AMD EPYC).", "phonopy, phonon spectrum and thermal properties from given force constants (24 atoms): 15 s on 4 vCPUs (AMD EPYC).", "phonopy, phonon density of states from given force constants (24 atoms): 7 s on 4 vCPUs (AMD EPYC).", "phonopy, phonon dispersion from given force constants (24 atoms): 2 s on 4 vCPUs (AMD EPYC).", "Together these used 8.7 vCPU-hours."]}}